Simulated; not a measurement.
{"material": "amorphous SiO₂/largely crystalline HfO₂ with an oxide layer of 75% Ba and 25% Ag", "family": "dipole layers between amorphous silica and largely crystalline hafnia", "design": {"dopant": "Ba", "codopant": "Ag", "share": 25}, "added_cations_1e14_per_cm2": {"Ag": 1.81, "Ba": 5.44}, "method": "Learned potentials made this structure. NEP89 quenched the two films, and PET-MAD relaxed them, and then, with every mass set to 25 u, melted the middle of the stack at 5000 K, held it at 3200 K for 4.5 ps, cooled it to 1400 K in 9 ps and then to 100 K, and relaxed it. r²SCAN at 500 eV (PAW, Γ point, dipole correction) then relaxed it for up to 12 steps, towards 0.12 eV/Å. Atoms tagged 0 stayed where the potentials put them, and those tagged 2 moved as one body. The undoped stacks' and crystalline oxides' values were calculated beforehand in the DFT code, with the same PAW files. A threshold shift is the vacuum step of a blank, which is the same stack with a layer of HfO₂, less this stack's.", "check_against_measurements": "This method missed its check: for six elements, differences between mean shifts were 0.32 V off, where 0.25 was allowed and predicting no change gives 0.44. That supports a large change's direction, and not its size. The other quantities are unchecked. No measured shift was compared for Ag. No measured shift was compared for Ba.", "limits": "There is no silicon channel, gate metal or fixed charge, and the layer was put at the interface by hand. The potentials have no explicit long-range electrostatics. PET-MAD's energies favour large dipoles more than r²SCAN's do, so it probably exaggerates differences between layers. The slab's free faces can set its gap. The melt's height is fixed by an assumed volume for each oxide, which the added thickness mostly repeats.", "note": "This is one small glass. Its step scatters from glass to glass by 0.6 to 1.2 V, depending on the layer, so only the mean of many is a prediction. A state's shares are as the DFT code divides it among the atoms, and another division would give other shares.", "zero_of_the_shifts": "The blank only adds HfO₂ to HfO₂, which should shift nothing, yet its vacuum step lies 0.26 ± 0.05 V from that of the stack with no layer, for an unknown cause. So the zero of these shifts is unsure by about that much, and those from the blank were mostly more negative than the measured ones.", "threshold_shift_of_all_cells_V": {"mean": -1.365, "standard_error": 0.095, "cells": 126, "mean_from_the_stack_with_no_layer": -1.102}, "r2SCAN": {"vacuum_step_hafnia_less_silica_eV": -0.597, "slab_gap_eV": 3.597, "highest_filled_state_shares": {"O": 0.47, "Si": 0.01, "Hf": 0.02, "Ag": 0.49, "Ba": 0.01}, "lowest_empty_state_shares": {"O": 0.59, "Si": 0.11, "Hf": 0.03, "Ag": 0.2, "Ba": 0.07}, "threshold_shift_V": -1.099, "largest_force_left_eV_per_angstrom": 0.103, "dopants": {"Ag": {"effective_coordination_number": 2.4, "oxygen_bond_angstrom": 2.181, "share_of_its_oxygens_on_Si": 0.8, "share_of_its_oxygens_on_Hf": 0.2}, "Ba": {"effective_coordination_number": 5.64, "oxygen_bond_angstrom": 2.729, "share_of_its_oxygens_on_Si": 0.55, "share_of_its_oxygens_on_Hf": 0.52}}, "Si_O_Si_bridges": 42, "oxygens_on_one_Si": 12, "O_O_bonds": 0}, "structure_from_the_learned_potentials": {"cell_angstrom": [10.5, 10.5, 30.0], "elements": "O O O O O Si Si O O O O O O O Si O O Si O O O Si Si Si Si O O Si O O O Si O Si O O O O O O O Si O O O Si O Si O O Si Si O O Si O Si O O Si Si O O O Si O Si O O Si O Si O O O O Hf Hf O Hf Hf O O O O O O O O Hf O O Hf Hf O Hf O Hf Hf O O O Hf O Hf Hf O Hf O Hf O O O O Hf O Hf Hf O Hf O Hf O Hf O O O O O O O O O O O O O O O Hf Hf Hf O O Ag O O O Ag Ba Ba Ba O O Ba O Ba O Ba", "tags": "000100001100000111100001011101001111100100100110101111101101001110011110211212212211111222212122211111211222112122121222111211122212112221212112111111111111111", "positions_angstrom": [[8.595, 2.858, 5.488], [7.49, 2.323, 7.798], [4.572, 2.184, 8.083], [5.318, 6.969, 12.615], [8.938, 7.068, 8.74], [7.246, 3.088, 6.389], [4.482, 1.883, 6.494], [7.182, 4.684, 6.672], [6.37, 4.866, 10.934], [4.551, 0.308, 9.84], [0.291, 10.341, 8.153], [3.583, 8.041, 6.036], [9.866, 8.601, 6.446], [5.073, 6.066, 6.6], [10.054, 2.414, 6.09], [8.335, 3.575, 12.36], [2.693, 7.143, 12.898], [4.206, 1.871, 9.636], [2.813, 2.176, 10.47], [5.875, 2.416, 5.809], [7.478, 7.368, 6.638], [3.532, 6.531, 6.64], [8.811, 2.454, 8.72], [5.744, 8.24, 11.634], [6.568, 6.095, 7.175], [8.54, 3.665, 9.718], [2.229, 9.62, 10.579], [3.829, 3.544, 14.292], [2.935, 6.519, 8.161], [3.894, 4.752, 9.479], [10.207, 0.818, 5.752], [3.209, 9.513, 6.624], [0.326, 6.762, 13.94], [0.993, 10.007, 11.534], [1.13, 1.058, 12.046], [5.339, 3.163, 13.91], [8.953, 1.13, 9.639], [2.65, 5.409, 5.827], [6.499, 6.269, 8.796], [5.231, 2.77, 10.541], [4.184, 0.282, 6.248], [2.167, 3.931, 6.368], [1.308, 5.518, 10.238], [8.343, 9.506, 8.265], [10.048, 2.59, 7.7], [7.704, 6.747, 9.822], [2.567, 3.036, 13.197], [9.527, 10.202, 9.162], [8.59, 5.849, 10.883], [0.786, 3.398, 5.664], [3.967, 6.158, 12.927], [2.671, 1.748, 12.097], [10.152, 9.618, 10.576], [4.515, 8.328, 10.5], [1.487, 7.866, 13.8], [2.064, 4.099, 8.002], [3.632, 9.467, 9.782], [3.794, 5.265, 14.309], [1.741, 9.798, 6.028], [7.921, 4.355, 11.061], [8.673, 8.107, 7.47], [3.147, 9.31, 8.226], [0.885, 9.069, 12.818], [6.11, 9.456, 12.525], [8.85, 0.836, 17.314], [3.262, 2.797, 5.963], [2.335, 5.307, 9.073], [7.07, 7.91, 10.7], [7.429, 0.172, 17.83], [4.853, 4.378, 10.686], [8.422, 2.37, 16.924], [0.245, 10.005, 6.562], [3.865, 2.681, 24.445], [4.881, 2.691, 20.806], [2.456, 6.178, 20.618], [1.423, 2.68, 24.506], [8.739, 1.022, 20.489], [2.572, 4.43, 24.08], [9.073, 7.93, 22.491], [0.986, 9.626, 19.271], [10.484, 6.179, 22.981], [9.113, 9.685, 24.442], [4.984, 6.198, 20.844], [7.611, 6.166, 20.678], [8.685, 5.146, 15.516], [5.009, 9.622, 20.836], [4.894, 7.89, 18.793], [9.113, 2.684, 24.444], [6.671, 2.682, 24.498], [2.572, 0.93, 24.079], [6.352, 0.932, 22.68], [10.14, 6.284, 20.833], [7.818, 4.431, 24.073], [3.612, 4.402, 20.319], [1.423, 9.678, 24.504], [10.486, 2.682, 22.975], [9.075, 0.938, 22.488], [0.954, 2.691, 19.042], [3.676, 0.967, 20.332], [4.816, 0.598, 18.719], [0.515, 2.962, 17.058], [10.07, 4.333, 19.12], [2.572, 7.928, 24.081], [9.744, 10.474, 16.31], [0.852, 6.198, 19.229], [5.234, 6.182, 22.971], [6.348, 4.432, 22.682], [7.819, 7.931, 24.073], [7.633, 2.617, 20.207], [9.406, 4.247, 17.084], [3.825, 0.932, 22.494], [2.084, 7.913, 18.809], [6.672, 6.182, 24.497], [3.865, 9.684, 24.451], [8.753, 7.953, 20.354], [3.824, 7.936, 22.494], [3.555, 7.895, 20.371], [7.822, 0.932, 24.071], [1.1, 0.931, 22.69], [10.488, 9.679, 22.975], [2.081, 4.475, 18.847], [8.581, 4.368, 20.408], [10.215, 9.723, 20.848], [5.234, 2.682, 22.972], [10.225, 2.528, 20.833], [7.636, 4.823, 18.441], [2.462, 2.615, 20.421], [1.098, 4.432, 22.694], [1.425, 6.179, 24.512], [3.868, 6.182, 24.448], [10.096, 8.056, 18.862], [6.673, 9.682, 24.499], [4.756, 4.853, 18.641], [2.474, 9.693, 20.608], [9.07, 4.438, 22.489], [3.821, 4.436, 22.491], [9.113, 6.181, 24.453], [9.8, 0.905, 18.737], [1.1, 7.926, 22.692], [6.148, 9.575, 19.077], [5.234, 9.683, 22.976], [6.222, 6.213, 19.179], [7.654, 9.775, 20.462], [6.35, 7.933, 22.682], [7.043, 4.268, 14.594], [1.887, 8.47, 15.222], [1.914, 0.824, 18.61], [3.785, 0.816, 12.666], [0.429, 7.459, 10.228], [0.289, 4.708, 12.611], [5.918, 2.696, 17.688], [9.519, 7.732, 16.041], [3.943, 4.904, 11.906], [3.378, 3.129, 15.764], [6.372, 1.279, 12.523], [0.288, 5.894, 17.257], [1.716, 0.906, 15.701], [7.395, 7.866, 18.74], [2.854, 5.802, 16.66]]}, "structure_after_r2SCAN": {"cell_angstrom": [10.5, 10.5, 30.0], "elements": "O O O O O Si Si O O O O O O O Si O O Si O O O Si Si Si Si O O Si O O O Si O Si O O O O O O O Si O O O Si O Si O O Si Si O O Si O Si O O Si Si O O O Si O Si O O Si O Si O O O O Hf Hf O Hf Hf O O O O O O O O Hf O O Hf Hf O Hf O Hf Hf O O O Hf O Hf Hf O Hf O Hf O O O O Hf O Hf Hf O Hf O Hf O Hf O O O O O O O O O O O O O O O Hf Hf Hf O O Ag O O O Ag Ba Ba Ba O O Ba O Ba O Ba", "tags": "000100001100000111100001011101001111100100100110101111101101001110011110211212212211111222212122211111211222112122121222111211122212112221212112111111111111111", "positions_angstrom": [[8.595, 2.858, 5.488], [7.49, 2.323, 7.798], [4.572, 2.184, 8.083], [5.242, 6.92, 12.627], [8.938, 7.068, 8.74], [7.246, 3.088, 6.389], [4.482, 1.883, 6.494], [7.182, 4.684, 6.672], [6.333, 4.848, 10.88], [4.544, 0.291, 9.846], [0.291, 10.341, 8.153], [3.583, 8.041, 6.036], [9.866, 8.601, 6.446], [5.073, 6.066, 6.6], [10.054, 2.414, 6.09], [8.211, 3.436, 12.247], [2.612, 7.143, 12.816], [4.188, 1.849, 9.62], [2.76, 2.16, 10.364], [5.875, 2.416, 5.809], [7.478, 7.368, 6.638], [3.532, 6.531, 6.64], [8.811, 2.454, 8.72], [5.7, 8.188, 11.652], [6.568, 6.095, 7.175], [8.545, 3.71, 9.65], [2.201, 9.605, 10.553], [3.58, 3.504, 14.208], [2.935, 6.519, 8.161], [3.901, 4.741, 9.436], [10.207, 0.818, 5.752], [3.209, 9.513, 6.624], [0.207, 6.872, 13.843], [0.962, 10.018, 11.484], [1.008, 1.095, 11.893], [5.091, 3.071, 13.896], [8.964, 1.134, 9.64], [2.65, 5.409, 5.827], [6.499, 6.269, 8.796], [5.185, 2.739, 10.559], [4.184, 0.282, 6.248], [2.167, 3.931, 6.368], [1.318, 5.5, 10.25], [8.343, 9.506, 8.265], [10.048, 2.59, 7.7], [7.699, 6.741, 9.827], [2.395, 3.071, 13.037], [9.527, 10.202, 9.162], [8.55, 5.821, 10.902], [0.786, 3.398, 5.664], [3.86, 6.125, 12.875], [2.545, 1.773, 11.986], [10.118, 9.57, 10.566], [4.491, 8.31, 10.505], [1.437, 7.894, 13.741], [2.064, 4.099, 8.002], [3.617, 9.455, 9.783], [3.624, 5.221, 14.24], [1.741, 9.798, 6.028], [7.871, 4.317, 10.997], [8.673, 8.107, 7.47], [3.147, 9.31, 8.226], [0.902, 9.187, 12.843], [6.061, 9.385, 12.575], [8.393, 0.621, 16.899], [3.262, 2.797, 5.963], [2.335, 5.307, 9.073], [7.042, 7.878, 10.729], [6.968, -0.046, 17.413], [4.822, 4.351, 10.657], [7.978, 2.148, 16.466], [0.245, 10.005, 6.562], [3.311, 2.448, 24.029], [4.361, 2.451, 20.376], [1.943, 5.964, 20.216], [0.87, 2.447, 24.089], [8.209, 0.8, 20.069], [2.019, 4.197, 23.664], [8.519, 7.696, 22.075], [0.476, 9.405, 18.882], [9.93, 5.946, 22.565], [8.56, 9.452, 24.025], [4.464, 5.987, 20.431], [7.086, 5.929, 20.269], [8.679, 4.896, 14.919], [4.48, 9.383, 20.396], [4.375, 7.645, 18.35], [8.559, 2.451, 24.028], [6.118, 2.449, 24.082], [2.018, 0.696, 23.663], [5.799, 0.699, 22.264], [9.592, 6.03, 20.416], [7.265, 4.198, 23.656], [3.115, 4.17, 19.914], [0.869, 9.445, 24.088], [9.932, 2.448, 22.559], [8.522, 0.705, 22.071], [0.47, 2.48, 18.674], [3.149, 0.736, 19.905], [4.31, 0.368, 18.286], [0.073, 2.73, 16.662], [9.593, 4.103, 18.696], [2.018, 7.695, 23.665], [9.314, 10.249, 15.921], [0.352, 5.956, 18.848], [4.68, 5.949, 22.555], [5.795, 4.199, 22.265], [7.266, 7.698, 23.657], [7.128, 2.405, 19.738], [9.017, 4.018, 16.652], [3.271, 0.699, 22.077], [1.579, 7.704, 18.423], [6.119, 5.949, 24.081], [3.312, 9.451, 24.035], [8.231, 7.734, 19.94], [3.27, 7.703, 22.078], [3.047, 7.678, 19.965], [7.268, 0.699, 23.655], [0.547, 0.698, 22.273], [9.934, 9.446, 22.558], [1.598, 4.246, 18.476], [8.089, 4.148, 19.978], [9.67, 9.496, 20.431], [4.681, 2.448, 22.556], [9.685, 2.317, 20.423], [7.191, 4.656, 17.966], [1.939, 2.383, 20.059], [0.545, 4.199, 22.278], [0.871, 5.946, 24.096], [3.314, 5.949, 24.032], [9.591, 7.829, 18.468], [6.119, 9.449, 24.083], [4.288, 4.628, 18.259], [1.938, 9.468, 20.226], [8.516, 4.204, 22.072], [3.267, 4.202, 22.075], [8.56, 5.948, 24.036], [9.312, 0.699, 18.336], [0.547, 7.693, 22.276], [5.632, 9.356, 18.64], [4.68, 9.449, 22.559], [5.73, 5.988, 18.771], [7.117, 9.562, 20.037], [5.796, 7.7, 22.266], [6.826, 4.188, 14.315], [1.928, 8.424, 15.16], [1.446, 0.606, 18.247], [3.615, 0.819, 12.607], [0.389, 7.389, 10.37], [0.014, 4.627, 12.86], [5.444, 2.492, 17.276], [9.001, 7.561, 15.723], [3.908, 4.873, 11.864], [3.054, 3.034, 15.626], [6.266, 1.237, 12.584], [-0.136, 5.697, 16.874], [1.436, 0.694, 15.454], [6.892, 7.648, 18.32], [2.544, 5.927, 16.472]]}, "run_times": ["melt and quench of 2 cells with the learned potential PET-MAD, 64 runs (159 atoms): 2,078 to 5,082 s each on 4 vCPUs (AMD EPYC, Intel Xeon).", "r²SCAN relaxation, 126 runs (159 atoms): 127 to 819 s each on 16 vCPUs (AMD EPYC, Intel Xeon).", "HSE06 single point, 4 runs (159 atoms): 568 to 1,014 s each on 16 vCPUs (AMD EPYC, Intel Xeon)."]}